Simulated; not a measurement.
{"formula": "Li3Cr2VO6", "space_group": "C2/m", "property": "electric field gradients and quadrupole couplings", "method": {"name": "r²SCAN+U (U = 1 eV on Cr and 1 eV on V)", "program": "dft", "known_error": "In our tests on 74 crystals, none a known magnet or with a U, 83 quadrupole couplings lay typically 10% from the measured ones, but small ones can be far off, and in four salts with nearly degenerate d orbitals Fe's Mössbauer splittings were mostly 1.6 to 3 times too large."}, "notes": ["The gradients are for atoms at rest. Vzz is the tensor's principal value of largest size. A coupling is the size of eQVzz/h, for the isotope's tabulated quadrupole moment Q (Stone, IAEA, INDC(NDS)-0833, 2021). A site's number counts its element's sites in the structure's order.", "The gradients are those of the magnetic state, whose order, uneven filling of the orbitals or slight distortion can give a site a gradient or an asymmetry that the structure's symmetry forbids. Where it makes a site's atoms differ, the largest is given. An NQR line leaves out the hyperfine field of that order, which would split it.", "The remaining notes are on the crystal's structure and ground state.", "In our tests on oxides, the gap in r²SCAN with a U missed measured ones by 0.5 eV on average, and was about as often too wide as too narrow.", "r²SCAN+U can choose the wrong magnetic order, or give one to a crystal that really has none."], "caution": "Some of these results are doubtful; see the notes after them.", "values": {"sites": {"Li1": {"Vzz_1e21_V_per_m2": 0.033, "asymmetry": 0.26, "isotope": "7Li", "quadrupole_coupling_size_MHz": 0.032, "highest_NQR_line_MHz": 0.016}, "Li2": {"Vzz_1e21_V_per_m2": 0.037, "asymmetry": 0.52, "isotope": "7Li", "quadrupole_coupling_size_MHz": 0.035, "highest_NQR_line_MHz": 0.019}, "Cr": {"Vzz_1e21_V_per_m2": -0.8, "asymmetry": 0.67, "isotope": "53Cr", "quadrupole_coupling_size_MHz": 2.89, "highest_NQR_line_MHz": 1.55}, "V": {"Vzz_1e21_V_per_m2": 6.84, "asymmetry": 0.94, "Vzz_axis": "at 53° to its shortest bond (to O)", "isotope": "51V", "quadrupole_coupling_size_MHz": 8.6, "highest_NQR_line_MHz": 1.67}, "O1": {"Vzz_1e21_V_per_m2": -1.45, "asymmetry": 0.52, "isotope": "17O", "quadrupole_coupling_size_MHz": 0.897, "highest_NQR_line_MHz": 0.257}, "O2": {"Vzz_1e21_V_per_m2": -1.25, "asymmetry": 0.06, "isotope": "17O", "quadrupole_coupling_size_MHz": 0.772, "highest_NQR_line_MHz": 0.232}, "O3": {"Vzz_1e21_V_per_m2": 0.7, "asymmetry": 0.52, "isotope": "17O", "quadrupole_coupling_size_MHz": 0.434, "highest_NQR_line_MHz": 0.124}}}, "structure": {"cell": {"a": 12.779, "b": 2.917, "c": 5.846, "beta": 104.15}, "sites": [["Li", "2a", 0, 0, 0], ["Li", "4i", 0.3306, 0, 0.6653], ["Cr", "4i", 0.3328, 0, 0.1667], ["V", "2c", 0, 0, 0.5], ["O", "4i", 0.1646, 0, 0.5989], ["O", "4i", 0.1715, 0, 0.0687], ["O", "4i", 0.4952, 0, 0.2611]], "relaxed_in": "r²SCAN+U (U = 1 eV on Cr and 1 eV on V)", "starting_structure": "a calculated one from the Materials Project"}, "ground_state": {"method": "r²SCAN+U", "program": "dft", "energy_above_hull_meV_per_atom": 2, "magnetic_order": "antiferromagnetic"}, "notes_on_the_results": {"notes": ["By Löwdin's projections, V's d orbitals hold 3.35 electrons, and dxy + dx²−y² − (dxz + dyz)/2 − dz² is +0.42, with z along the axis of Vzz. These counts move charge from anions to cations, so they compare only between sites with like neighbours, and to about 0.03 electron. A positive imbalance makes Vzz more positive, but uneven p orbitals, which aren't counted, often outweigh it.", "Where the asymmetry is near 1, Vzz's sign and axis say little.", "The remaining notes are on the crystal's structure and ground state.", "The electrons with a U may settle in several states, and this is the lowest that a search found in this cell."]}, "run_times": {"this_property": ["r²SCAN+U single point with electric field gradients (24 atoms, 225 k-points, spin-polarised): 25 s on 16 vCPUs (Intel Xeon).", "r²SCAN+U single point (24 atoms, 225 k-points, spin-polarised): 31 s on 16 vCPUs (Intel Xeon).", "Together these used 15 vCPU-minutes."]}}